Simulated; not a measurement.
{"formula": "CsSr(N3)3", "space_group": "C2/c", "property": "lattice thermal conductivity", "of": {"temperature_K": 600}, "method": {"name": "the phonons' Boltzmann equation with three-phonon, four-phonon and isotope scattering, and wave-like tunnelling between branches, on forces from r²SCAN", "program": "The DFT code, phono3py 4.13 and FourPhonon 1.3, with our own scripts for the force constants", "known_error": "In our tests near 300 K, some in PBEsol, crystals that were too anharmonic for this method or had imaginary modes came out at 0.3 to 4 times the measured value."}, "notes": ["Wavevectors q are in the reciprocal axes of the conventional cell.", "The remaining notes are on the crystal's structure and ground state.", "r²SCAN makes azides too stable beside N₂. So an azide can seem stable though the real one would release energy by giving off N₂.", "The gap in r²SCAN is typically 20 to 30% too narrow, by our tests."], "caution": "Some of these results are doubtful; see the notes after them.", "structure": {"cell": {"a": 9.162, "b": 10.19, "c": 9.04, "beta": 120.03}, "sites": [["Cs", "4e", 0, 0.2971, 0.25], ["Sr", "4e", 0, 0.7393, 0.25], ["N", "4a", 0, 0, 0], ["N", "8f", 0.0603, 0.1039, 0.5486], ["N", "8f", 0.1742, 0.4149, 0.6516], ["N", "8f", 0.1964, 0.4854, 0.102], ["N", "8f", 0.2181, 0.3842, 0.053]], "relaxed_in": "r²SCAN", "starting_structure": "a measured one from the Crystallography Open Database"}, "values": {"conductivity_W_per_m_K": null}, "ground_state": {"method": "r²SCAN", "program": "dft", "energy_above_hull_meV_per_atom": 36, "magnetic_order": "none"}, "notes_on_the_results": {"notes": ["The conductivity isn't settled, since at 600 K the calculated widths of its phonons are on average 49.7% of their frequencies, counting none as over 100%, and we trust this perturbation theory only up to 8%. Without four-phonon scattering, whose calculated rates are unsure once they are so high, the mean width would be 8.7%. The fitted force constants give no imaginary phonon.", "The solution itself came to 0.97 W/(m K), as a mean over directions. That and the figures below may be far off, and count as no values. In our tests, crystals that were too anharmonic mostly came out at 0.4 to 0.9 times their measured conductivities, but CuI at 4 times. The force constants were fitted to the forces in 70 randomly displaced supercells, with Born charges found by perturbation theory with r²SCAN.", "By direction, the solution came to 0.49 W/(m K) along a, 1.89 along b and 0.58 along c, and its principal values are 0.44, 0.59 and 1.89. The lowest lies 7° from the normal to b and c.", "The heat capacity is 2.07 MJ/(m³ K). In displacements as large as classical thermal motion's, the cubic forces are 25% of the harmonic ones. The strongest bonds set that figure, which says little of a loosely held atom. Over all the modes, most of which carry little heat, the phonons' widths are on average 49.7% of their frequencies, and would be 8.7% without four-phonon scattering. Four-phonon collisions make 51% of the scattering of those that carry the heat.", "Half of the heat is carried by phonons below 32 cm⁻¹, and nine tenths below 86, in a spectrum that reaches 2230 and whose widest gap runs from 671 to 1387. Half is carried by free paths of over 2.9 nm, in modes that hold 0.39% of the heat capacity. Half is carried by phonons that are faster than 1.9 km/s, and half by those that live longer than 1.5 ps. These medians follow whichever modes still carry the heat, so more scattering can raise them. Those figures are of the mean over directions. In the worst one, half of the heat is carried by modes that hold 0.32% of the heat capacity, and the carriers' velocities have a median component that way of 1.2 km/s, and their lifetimes a median of 1.5 ps. In the best, those are 0.22%, 1.6 km/s and 1.5 ps.", "By frequency, in steps of 20 cm⁻¹ from zero, the shares of the heat are 19, 49, 13, 9, 4 and 2%, with 5% above 120. By branch, counted from the lowest at each wavevector, the first 6 carry 23, 27, 22, 2, 3 and 5%, and the other 60 together 19%.", "These are the 8 modes with the largest shares of the heat on this mesh of 250 wavevectors, each with its number of equivalent wavevectors, its frequency, speed and lifetime, and their joint share: branch 3 at q = (0, 1/5, 0), ×2, 29 cm⁻¹, 3.9 km/s, 2.6 ps, 4.8%; branch 3 at q = (1/5, 0, −1/5), ×2, 32 cm⁻¹, 3.5 km/s, 2.2 ps, 4.3%; branch 1 at q = (0, 0, 1/5), ×2, 17 cm⁻¹, 1.9 km/s, 6.5 ps, 3.7%; branch 3 at q = (0, 0, 1/5), ×2, 32 cm⁻¹, 3.3 km/s, 2.1 ps, 3.6%; branch 2 at q = (0, 1/5, 1/5), ×4, 25 cm⁻¹, 2.0 km/s, 3.1 ps, 3.2%; branch 3 at q = (1/5, 0, 0), ×2, 28 cm⁻¹, 2.7 km/s, 2.4 ps, 2.9%; branch 1 at q = (1/5, 0, −1/5), ×2, 18 cm⁻¹, 2.0 km/s, 4.5 ps, 2.8%; branch 2 at q = (0, 0, 1/5), ×2, 18 cm⁻¹, 2.1 km/s, 3.6 ps, 2.5%. The modes nearest Γ also stand for the longer waves that the mesh misses, so their shares, and those of the lowest frequencies, depend on the mesh. The four-phonon rates are sampled at random, so the lifetime and share of a mode that is scattered mostly that way can be far off.", "It would be 22% higher without four-phonon scattering, the same with one isotope of each element, and the same by relaxation times, which treat every collision as resisting the flow. Tunnelling between modes gives 89% of it, or 0.86 W/(m K), which is left out of the shares of the heat above. Our own correction for the longest sound waves, which phono3py's mesh samples poorly, gives 2% of the conductivity. In grains of 100 nm, whose walls scatter every phonon, it is 0.97 W/(m K), or 100% as much. That includes 0.86 W/(m K) of tunnelling, which was calculated again with the walls' scattering added to the modes' widths. Of the heat in those grains, tunnelling aside, half is carried below 32 cm⁻¹ and nine tenths below 88, and the lowest three branches carry 70%. With tunnelling, the conductivity within such a grain is 0.49 W/(m K) along a, 1.89 along b and 0.58 along c. Tunnelling isn't calculated again for the mean values without four-phonon scattering and with one isotope of each element, but is held at 0.86 W/(m K).", "By the fitted force constants, the lowest optical mode at Γ is 44 cm⁻¹, moving the atoms mostly along a, with 95% of its kinetic energy on Cs; and the lowest mode of the waves that double the cell, at q = (1/2, 1/2, 1/2), is 34 cm⁻¹, with 96% of its kinetic energy on Cs. Under 40 cm⁻¹ the fit can be off by tens of cm⁻¹, and can hide a weak instability. A mode can be low because its atoms are heavy, so these shares needn't show which atom is held most loosely.", "At 600 K its phonons are strongly damped. Heat then also shifts their frequencies, which is left out, and can change the value by a third or more. The widths and the four-phonon share may be too high, and the conductivity too low, since the crystal has stiff bonds, with phonons up to 2230 cm⁻¹, and where such bonds swing, as in a molecular ion, this method can overstate four-phonon scattering.", "A separate calculation of its harmonic spectrum, by frozen waves, found no imaginary mode at its own wavevectors."]}, "run_times": {"this_property": ["Drawing of randomly displaced supercells: 2 s on 4 vCPUs (AMD EPYC).", "r²SCAN single point, 74 runs: from 6 s (66 atoms, 4 k-points) to 19 s (110 atoms, 4 k-points) on 16 vCPUs (AMD EPYC), summing to 14 min.", "r²SCAN DFPT permittivity and Born charges with their ground state (22 atoms, 32 k-points, further k-points of its own for the field's response): 19 s on 16 vCPUs (AMD EPYC).", "phono3py and FourPhonon, phonon Boltzmann transport with three-phonon scattering and randomly sampled four-phonon processes, after a fit of force constants to given forces (22 atoms, 250 three-phonon q-points): 7.5 min on 16 vCPUs (Intel Xeon).", "Together these used 5.8 vCPU-hours."]}}